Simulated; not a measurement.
{"formula": "GaSb4F13", "space_group": "I-4", "property": "Mössbauer parameters", "of": {"nucleus": "121Sb"}, "method": {"name": "r²SCAN", "program": "dft", "known_error": "In our tests its isomer shifts missed 16 measured ones by 0.5 mm/s on average, and its quadrupole couplings missed 83 measured ones of various elements, three of them Sb's, by 10% in the median."}, "notes": ["The parameters are for atoms at rest. Velocities are for the γ ray of 37.13 keV. The coupling is eQVzz, for the ground level's tabulated quadrupole moment Q of −543 mb (Stone, IAEA, INDC(NDS)-0833, 2021).", "The isomer shift is against InSb, from the density at the nucleus by a straight line that is fitted to the measured shifts of 16 sites. In our tests that line put InSb itself at +0.47 mm/s, and not at zero. How well it ranks similar crystals hasn't been tested.", "Spin–orbit coupling is left out, which can move the gradients at and beside Sb. In our tests it moved some heavy elements' by next to nothing, and Bi's in Bi₂Se₃ by over half.", "The remaining notes are on the crystal's structure and ground state.", "The gap of a halide in r²SCAN is typically 25 to 35% too narrow, by our tests."], "structure": {"cell": {"a": 9.554, "c": 6.341}, "sites": [["Ga", "2a", 0, 0, 0], ["Sb", "8g", 0.0251, 0.2979, 0.4984], ["F", "2c", 0, 0.5, 0.25], ["F", "8g", 0.0689, 0.8508, 0.6674], ["F", "8g", 0.0847, 0.3688, 0.9005], ["F", "8g", 0.0981, 0.7693, 0.2749]], "relaxed_in": "r²SCAN", "starting_structure": "a guess, made by putting other elements into another crystal's structure, and relaxing or resizing it with learned potentials"}, "values": {"sites": {"Sb": {"isomer_shift_mm_per_s": -6.97, "quadrupole_coupling_mm_per_s": 16.05, "Vzz_1e21_V_per_m2": -36.6, "asymmetry": 0.11, "Vzz_axis": "at right angles to c"}}}, "ground_state": {"method": "r²SCAN", "program": "dft", "energy_above_hull_meV_per_atom": 99, "magnetic_order": "none"}, "notes_on_the_results": {"notes": ["By Löwdin's projections, Sb's valence shell holds 1.79 s and 1.48 p electrons, of which the p orbital along the axis of Vzz holds 0.65 electrons, and the two across it 0.41 each on average. These counts move charge from anions to cations, so they compare only between sites with like neighbours, and to about 0.03 electron. In our tests such counts followed large changes of a gradient, but not always those of about 10%. In a few test crystals an s electron was worth about −19 mm/s of shift, and a p electron +1."]}, "run_times": {"this_property": ["r²SCAN single point with electric field gradients (18 atoms, 160 k-points): 28 s on 4 vCPUs (AMD EPYC).", "r²SCAN single point (18 atoms, 160 k-points): 36 s on 4 vCPUs (AMD EPYC).", "Together these used 4.3 vCPU-minutes."]}}